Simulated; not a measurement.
{"material": "amorphous SiO₂/largely crystalline HfO₂ with an oxide layer of In", "family": "dipole layers between amorphous silica and largely crystalline hafnia", "design": {"dopant": "In", "codopant": null, "share": 50}, "added_cations_1e14_per_cm2": {"In": 7.26}, "method": "Learned potentials made this structure. NEP89 quenched the two films, and PET-MAD relaxed them, and then, with every mass set to 25 u, melted the middle of the stack at 5000 K, held it at 3200 K for 4.5 ps, cooled it to 1400 K in 9 ps and then to 100 K, and relaxed it. r²SCAN at 500 eV (PAW, Γ point, dipole correction) then relaxed it for up to 12 steps, towards 0.12 eV/Å. Atoms tagged 0 stayed where the potentials put them, and those tagged 2 moved as one body. The undoped stacks' and crystalline oxides' values were calculated beforehand in the DFT code, with the same PAW files. A threshold shift is the vacuum step of a blank, which is the same stack with a layer of HfO₂, less this stack's.", "check_against_measurements": "This method missed its check: for six elements, differences between mean shifts were 0.32 V off, where 0.25 was allowed and predicting no change gives 0.44. That supports a large change's direction, and not its size. The other quantities are unchecked. No measured shift was compared for In.", "limits": "There is no silicon channel, gate metal or fixed charge, and the layer was put at the interface by hand. The potentials have no explicit long-range electrostatics. PET-MAD's energies favour large dipoles more than r²SCAN's do, so it probably exaggerates differences between layers. The slab's free faces can set its gap. The melt's height is fixed by an assumed volume for each oxide, which the added thickness mostly repeats.", "note": "This is one small glass. Its step scatters from glass to glass by 0.6 to 1.2 V, depending on the layer, so only the mean of many is a prediction. A state's shares are as the DFT code divides it among the atoms, and another division would give other shares.", "zero_of_the_shifts": "The blank only adds HfO₂ to HfO₂, which should shift nothing, yet its vacuum step lies 0.26 ± 0.05 V from that of the stack with no layer, for an unknown cause. So the zero of these shifts is unsure by about that much, and those from the blank were mostly more negative than the measured ones. This layer's mean shift is negative from the blank and positive from the stack with no layer, so the calculation doesn't show which way it moves a threshold.", "threshold_shift_of_all_cells_V": {"mean": -0.026, "standard_error": 0.066, "cells": 124, "mean_from_the_stack_with_no_layer": 0.25}, "r2SCAN": {"vacuum_step_hafnia_less_silica_eV": -2.693, "slab_gap_eV": 2.871, "highest_filled_state_shares": {"O": 0.95, "Si": 0.01, "Hf": 0.0, "In": 0.04}, "lowest_empty_state_shares": {"O": 0.58, "Si": 0.04, "Hf": 0.04, "In": 0.34}, "threshold_shift_V": 1.048, "largest_force_left_eV_per_angstrom": 0.116, "dopants": {"In": {"effective_coordination_number": 4.38, "oxygen_bond_angstrom": 2.111, "share_of_its_oxygens_on_Si": 0.63, "share_of_its_oxygens_on_Hf": 0.33}}, "Si_O_Si_bridges": 40, "oxygens_on_one_Si": 17, "O_O_bonds": 0}, "structure_from_the_learned_potentials": {"cell_angstrom": [10.5, 10.5, 29.0], "elements": "O O O O O O Si Si Si O O O Si O Si Si Si Si O O O O O Si O O O Si O O Si O O O Si O O O Si O O Si O O O O O Si Si O Si O O O O O Si O O Si O Si O Si Si Si O O Si O O O O Hf Hf O Hf Hf O O Hf O O O Hf O O O O O O O Hf O Hf O O O O O Hf Hf O O O Hf Hf Hf O Hf O Hf O O O Hf O Hf O O O O O Hf O O O O O Hf O O Hf O Hf O O O Hf O O Hf Hf O In In O In In O In O In O O O O O O O O In O In", "tags": "11001100000011010001100001110101101101101100000100001011100001010101011112222112122221212122212121222122211211112112121221211112221211111111221211111111111111111111", "positions_angstrom": [[2.589, 3.233, 11.291], [3.98, 5.133, 10.476], [2.245, 6.961, 5.956], [9.739, 0.756, 5.169], [0.165, 2.453, 10.848], [7.05, 10.136, 10.11], [4.377, 3.445, 6.737], [8.325, 4.834, 6.518], [2.793, 5.748, 6.884], [3.972, 4.904, 6.105], [1.731, 2.239, 8.807], [9.006, 8.667, 5.497], [1.419, 5.324, 14.93], [2.784, 4.691, 14.154], [6.05, 4.673, 8.745], [7.187, 9.644, 11.657], [5.438, 9.182, 6.574], [8.047, 7.608, 6.294], [8.058, 1.578, 6.94], [2.149, 0.717, 10.997], [3.996, 7.698, 10.546], [2.16, 9.079, 7.706], [0.265, 2.458, 6.746], [9.608, 6.411, 8.528], [4.755, 3.789, 8.298], [6.427, 4.184, 10.285], [3.843, 7.356, 13.525], [10.161, 9.443, 11.319], [3.973, 8.956, 5.898], [0.716, 2.034, 13.505], [6.451, 1.424, 6.818], [9.984, 0.319, 12.082], [4.134, 1.266, 12.792], [10.213, 9.863, 7.376], [10.098, 1.932, 12.268], [7.188, 0.356, 12.686], [1.187, 9.284, 5.299], [5.724, 6.258, 9.021], [3.592, 0.285, 11.625], [9.506, 5.06, 7.63], [9.495, 6.099, 10.092], [3.63, 2.508, 16.726], [5.422, 9.258, 8.217], [1.712, 4.614, 7.356], [3.032, 2.526, 6.624], [6.487, 8.022, 6.167], [5.645, 2.652, 6.106], [4.198, 6.464, 9.543], [9.346, 2.083, 6.08], [3.34, 6.514, 8.197], [2.411, 8.58, 6.171], [6.914, 4.845, 7.364], [3.652, 1.096, 17.571], [8.411, 7.38, 7.903], [8.629, 8.779, 11.524], [5.989, 8.664, 12.094], [1.716, 2.221, 10.433], [0.404, 7.352, 8.3], [8.251, 6.157, 5.581], [1.647, 2.975, 7.378], [6.047, 0.08, 6.014], [4.565, 7.888, 12.093], [5.942, 1.275, 8.351], [5.316, 4.814, 11.354], [10.173, 9.781, 5.755], [5.72, 10.458, 9.264], [8.738, 3.546, 5.596], [4.57, 0.224, 10.34], [0.667, 8.96, 8.32], [5.298, 3.802, 12.655], [0.254, 9.47, 9.819], [3.428, 9.294, 12.293], [5.091, 3.168, 16.506], [2.039, 4.338, 22.298], [9.036, 4.331, 22.304], [0.287, 0.196, 22.007], [0.292, 6.921, 23.4], [7.493, 8.07, 19.623], [5.548, 8.882, 19.938], [7.29, 5.446, 22.02], [2.029, 10.205, 17.231], [7.29, 0.197, 22.014], [5.541, 5.777, 23.831], [0.271, 2.918, 21.816], [3.788, 1.668, 23.4], [9.065, 9.414, 20.169], [2.037, 0.528, 23.817], [2.112, 9.263, 20.204], [5.536, 2.966, 23.784], [6.996, 6.326, 18.804], [2.047, 8.221, 23.763], [3.806, 8.17, 21.811], [0.283, 1.669, 23.399], [8.914, 1.371, 16.311], [3.797, 6.923, 23.399], [7.352, 3.781, 17.906], [9.043, 8.218, 23.777], [4.043, 6.171, 18.598], [2.043, 5.781, 23.823], [2.031, 2.968, 23.766], [5.542, 9.583, 22.295], [0.316, 8.324, 19.734], [9.039, 0.523, 23.824], [3.792, 0.197, 22.005], [5.547, 8.219, 23.774], [7.181, 2.736, 19.732], [5.543, 10.399, 18.169], [5.542, 4.332, 22.307], [6.072, 5.703, 15.631], [3.688, 2.52, 19.79], [2.125, 4.159, 20.203], [8.855, 5.291, 18.422], [5.534, 0.523, 23.822], [0.257, 4.3, 18.336], [3.736, 9.133, 18.005], [7.286, 1.669, 23.406], [5.261, 1.259, 19.707], [9.038, 9.582, 22.297], [0.182, 4.259, 15.063], [9.045, 5.776, 23.828], [3.796, 2.918, 21.818], [0.26, 9.361, 18.001], [3.794, 5.445, 22.015], [6.976, 2.139, 16.407], [7.295, 3.184, 14.765], [5.52, 3.866, 20.081], [0.896, 6.59, 14.066], [9.03, 2.966, 23.782], [7.284, 2.916, 21.821], [2.04, 9.587, 22.291], [9.354, 6.943, 19.477], [0.288, 5.444, 22.014], [3.637, 7.959, 19.616], [7.236, 1.257, 18.332], [0.43, 2.769, 19.712], [8.851, 4.02, 20.176], [1.981, 1.561, 19.88], [1.991, 5.742, 16.403], [2.12, 5.269, 18.311], [0.715, 1.298, 17.402], [0.286, 8.168, 21.814], [7.294, 6.923, 23.406], [9.155, 0.291, 18.042], [7.296, 8.167, 21.816], [4.748, 5.552, 14.12], [1.982, 8.381, 13.758], [0.511, 8.334, 12.169], [0.309, 2.252, 15.568], [5.647, 5.222, 17.61], [8.203, 5.881, 13.101], [8.245, 5.085, 14.896], [1.91, 9.6, 15.436], [6.815, 2.316, 12.883], [2.618, 2.349, 15.494], [3.146, 3.494, 17.973], [8.927, 5.834, 16.612], [5.913, 0.504, 16.307], [7.459, 9.321, 18.076], [8.782, 2.739, 12.592], [1.747, 6.944, 19.323], [5.483, 6.241, 12.159], [9.636, 6.666, 12.038], [9.351, 1.564, 19.53], [2.781, 2.753, 13.275]]}, "structure_after_r2SCAN": {"cell_angstrom": [10.5, 10.5, 29.0], "elements": "O O O O O O Si Si Si O O O Si O Si Si Si Si O O O O O Si O O O Si O O Si O O O Si O O O Si O O Si O O O O O Si Si O Si O O O O O Si O O Si O Si O Si Si Si O O Si O O O O Hf Hf O Hf Hf O O Hf O O O Hf O O O O O O O Hf O Hf O O O O O Hf Hf O O O Hf Hf Hf O Hf O Hf O O O Hf O Hf O O O O O Hf O O O O O Hf O O Hf O Hf O O O Hf O O Hf Hf O In In O In In O In O In O O O O O O O O In O In", "tags": "11001100000011010001100001110101101101101100000100001011100001010101011112222112122221212122212121222122211211112112121221211112221211111111221211111111111111111111", "positions_angstrom": [[2.391, 3.29, 11.282], [3.957, 5.084, 10.45], [2.245, 6.961, 5.956], [9.739, 0.756, 5.169], [0.051, 2.343, 10.714], [7.018, 10.175, 10.16], [4.377, 3.445, 6.737], [8.325, 4.834, 6.518], [2.793, 5.748, 6.884], [3.972, 4.904, 6.105], [1.731, 2.239, 8.807], [9.006, 8.667, 5.497], [1.23, 5.117, 14.79], [2.662, 4.521, 14.13], [6.05, 4.673, 8.745], [7.15, 9.552, 11.666], [5.438, 9.182, 6.574], [8.047, 7.608, 6.294], [8.058, 1.578, 6.94], [2.123, 0.739, 11.031], [3.902, 7.652, 10.551], [2.16, 9.079, 7.706], [0.265, 2.458, 6.746], [9.608, 6.411, 8.528], [4.755, 3.789, 8.298], [6.427, 4.168, 10.278], [3.733, 7.279, 13.491], [10.055, 9.36, 11.265], [3.973, 8.956, 5.898], [0.526, 1.895, 13.345], [6.451, 1.424, 6.818], [9.774, 0.248, 11.958], [4.168, 1.278, 12.689], [10.213, 9.863, 7.376], [9.905, 1.855, 12.105], [7.136, 0.208, 12.777], [1.187, 9.284, 5.299], [5.711, 6.251, 9.059], [3.572, 0.238, 11.584], [9.506, 5.06, 7.63], [9.517, 6.079, 10.088], [3.565, 2.072, 16.404], [5.422, 9.258, 8.217], [1.712, 4.614, 7.356], [3.032, 2.526, 6.624], [6.487, 8.022, 6.167], [5.645, 2.652, 6.106], [4.169, 6.434, 9.544], [9.346, 2.083, 6.08], [3.34, 6.514, 8.197], [2.411, 8.58, 6.171], [6.914, 4.845, 7.364], [3.581, 0.703, 17.31], [8.411, 7.38, 7.903], [8.552, 8.648, 11.47], [5.915, 8.604, 12.044], [1.626, 2.203, 10.408], [0.404, 7.352, 8.3], [8.251, 6.157, 5.581], [1.647, 2.975, 7.378], [6.047, 0.08, 6.014], [4.497, 7.838, 12.078], [5.942, 1.275, 8.351], [5.302, 4.799, 11.322], [10.173, 9.781, 5.755], [5.714, 10.455, 9.254], [8.738, 3.546, 5.596], [4.51, 0.185, 10.281], [0.667, 8.96, 8.32], [5.231, 3.765, 12.589], [0.248, 9.452, 9.815], [3.392, 9.273, 12.296], [5.038, 2.631, 16.101], [1.916, 3.655, 21.933], [8.913, 3.649, 21.939], [0.164, -0.486, 21.642], [0.17, 6.238, 23.035], [7.359, 7.44, 19.284], [5.439, 8.269, 19.63], [7.167, 4.764, 21.655], [1.904, 9.853, 17.229], [7.167, -0.485, 21.648], [5.419, 5.095, 23.466], [0.149, 2.235, 21.451], [3.666, 0.986, 23.034], [8.925, 8.782, 19.826], [1.914, -0.154, 23.452], [1.967, 8.698, 19.813], [5.413, 2.283, 23.419], [6.863, 5.674, 18.574], [1.924, 7.538, 23.398], [3.683, 7.488, 21.446], [0.161, 0.987, 23.034], [8.848, 0.803, 15.996], [3.674, 6.24, 23.034], [7.273, 3.171, 17.56], [8.92, 7.536, 23.412], [3.917, 5.666, 18.288], [1.92, 5.099, 23.458], [1.908, 2.285, 23.401], [5.42, 8.9, 21.93], [0.178, 7.712, 19.384], [8.916, -0.16, 23.459], [3.669, -0.485, 21.64], [5.424, 7.537, 23.409], [7.105, 2.102, 19.373], [5.457, 9.815, 17.788], [5.419, 3.65, 21.942], [5.932, 5.328, 15.506], [3.629, 1.902, 19.401], [1.969, 3.464, 19.838], [8.743, 4.69, 18.098], [5.411, -0.16, 23.457], [0.145, 3.705, 17.965], [3.627, 8.673, 17.72], [7.164, 0.986, 23.041], [5.198, 0.641, 19.391], [8.915, 8.9, 21.932], [0.055, 3.995, 14.869], [8.922, 5.093, 23.463], [3.674, 2.236, 21.453], [0.115, 8.881, 17.723], [3.671, 4.762, 21.65], [6.899, 1.565, 16.014], [7.269, 2.825, 14.567], [5.409, 3.259, 19.698], [0.765, 6.389, 13.884], [8.907, 2.284, 23.417], [7.162, 2.233, 21.456], [1.918, 8.904, 21.926], [9.238, 6.338, 19.132], [0.166, 4.761, 21.649], [3.533, 7.404, 19.28], [7.106, 0.678, 17.933], [0.332, 2.088, 19.257], [8.747, 3.384, 19.828], [1.93, 0.884, 19.447], [1.698, 5.538, 16.297], [1.979, 4.74, 18.065], [0.56, 0.989, 17.291], [0.164, 7.486, 21.449], [7.172, 6.24, 23.041], [8.972, -0.31, 17.726], [7.173, 7.485, 21.451], [4.585, 5.437, 14.03], [1.878, 8.248, 13.685], [0.435, 8.308, 12.157], [0.16, 1.96, 15.408], [5.507, 4.586, 17.39], [8.103, 5.846, 13.014], [8.063, 4.766, 14.646], [1.779, 9.39, 15.401], [6.608, 2.157, 12.641], [2.444, 2.006, 15.274], [3.19, 3.098, 17.652], [8.778, 5.446, 16.381], [5.773, -0.058, 15.951], [7.326, 8.72, 17.733], [8.576, 2.683, 12.32], [1.647, 6.315, 19.201], [5.409, 6.213, 12.154], [9.656, 6.545, 12.052], [9.156, 0.94, 19.244], [2.62, 2.621, 13.177]]}, "run_times": ["melt and quench of 2 cells with the learned potential PET-MAD, 64 runs (164 atoms): 2,241 to 4,167 s each on 4 vCPUs (AMD EPYC, Intel Xeon).", "r²SCAN relaxation, 127 runs (164 atoms): 98 to 1,196 s each on 16 vCPUs (AMD EPYC, Intel Xeon).", "HSE06 single point, 4 runs (164 atoms): 420 to 508 s each on 16 vCPUs (AMD EPYC)."]}